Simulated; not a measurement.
{"material": "amorphous Hf₀.₆Si₀.₄O₂ on Si", "family": "amorphous insulators on silicon, germanium and other cubic channels", "design": {"channel": "Si", "host": "Hf", "guest": "Si", "share": 0.4, "nitrogen": 0}, "what": "one periodic stack of amorphous Hf₀.₆Si₀.₄O₂ and Si(001), with two interfaces", "formula": "Hf24O96Si104", "method": "A stack is periodic, with two abrupt interfaces on Si(001), and has no native oxide, interlayer, hydrogen or fixed charge. The insulator has just enough extra anions to take the electrons of the faces' cut bonds. The insulator was melted and quenched between the faces by the learned potential PET-MAD, with every mass set to 25 u, under restraints that keep the channel whole, its back bonds free of anions, the anions apart and the film unpolarised. Then r²SCAN relaxed it for up to about eight steps at one k-point, with the channel's inner planes held, and lined up the two sides by the potentials at their atoms. The insulator's edges are medians over 6 cells of the glass alone, which PET-MAD quenched and r²SCAN relaxed. They are from PBE0 with 1/ε∞ of exact exchange, in one snapshot of PET-MAD's zero-point and 300 K vibrations. The channel's edges are HSE06's at r²SCAN's lattice, with the valence edge raised as spin–orbit coupling raises r²SCAN's. The code is our DFT code, but for the channel's lattice and spin–orbit shift and the glass's ε∞, which are VASP's.", "check_against_measurements": {"summary": "This method failed its check, against internal photoemission from one group on 12 channels and photoemission from seven groups on silicon. Between channels, a change in the insulator's conduction edge over the channel's valence edge was 0.68 eV off (root mean square), where 0.5 was allowed and predicting no change gives 0.70. A change of insulator was 0.69 eV off for electrons, against 0.64, and 0.87 for holes, against 0.92. Without silica, both were about twice as far off as predicting no change. Against internal photoemission, the conduction edges of insulators other than silica lay 0.5 eV too low on silicon, on average, and 0.5 eV too high on germanium. Barriers for holes were 0.7 eV too high on average, and Al₂O₃'s and HfO₂'s on silicon 0.9 to 2.3 eV too high. Nine of the alloy channels weren't compared, SiGe among them. The channel's gap, which the barrier for electrons subtracts, is unchecked, as are the density, the permittivity and the bonds.", "properties": {}}, "caveats": ["The potential feels no long-range field, and it sets where the ions near the interface end up, and so the interface's dipole. Melting eight pairs again in r²SCAN moved their mean barriers by up to 0.7 eV, and the standard errors leave that out.", "A stack has a gap if r²SCAN gives it over 0.3 eV at its one k-point. The others are averaged in, and the mean is unsound if they are the majority.", "By our own rule, a cell is partly crystallised if its cations' strongest Bragg peak is over half a perfect crystal's. Glassy ones have 0.15 to 0.4 of it, and some lie between.", "The hybrid's gaps of these glasses can miss those of real films by about 2 eV either way. Silica's is 9.9 eV against a measured 8.9 (Afanas'ev and Stesmans, 2000)."], "against_photoemission": "This very pair wasn't compared. In the check's Hf₀.₇Si₀.₃O₂ on Si, the insulator's conduction edge over the channel's valence edge is 0.37 eV below the median of 2 series of measurements (whose values span 0.5 eV), and the barrier for holes is 1.20 eV above the median of 2 series of measurements (whose values span 0.6 eV). This design may miss by another amount.", "this_stack": {"electron_barrier_ev": 2.275, "hole_barrier_ev": 3.981, "r2scan_gap_at_one_k_point_ev": 1.174}, "mean_of_all_stacks": {"electron_barrier_ev": 1.778, "hole_barrier_ev": 4.477, "percent_with_a_gap": 100.0}, "partly_crystallised": false, "strongest_bragg_peak_of_the_cations": 0.2, "mean_atom_of_the_channel_faces": {"bonds_to_insulator_anions": 2.0, "bonds_to_insulator_cations": 0.0, "bonds_along_the_face": 0.0, "share_with_under_four_bonds": 0.0}, "largest_force_left_ev_angstrom": 0.043, "quench_ps": 13.8, "structure_from_learned_potential": {"lattice_angstrom": [[10.88, 0.0, 0.0], [0.0, 10.88, 0.0], [0.0, 0.0, 31.731]], "sites_fractional": [["Si", 0.0356, 0.0191, 0.43], ["Si", 0.2156, 0.2483, 0.4438], ["Si", 0.9704, 0.4802, 0.4305], ["Si", 0.2894, 0.7565, 0.4284], ["Si", 0.4747, 0.9851, 0.4376], ["Si", 0.7617, 0.2732, 0.4228], ["Si", 0.5272, 0.5194, 0.4259], ["Si", 0.729, 0.7266, 0.4252], ["Si", 0.1235, 0.3778, 0.3909], ["Si", 0.3708, 0.1381, 0.3964], ["Si", 0.1382, 0.8723, 0.3884], ["Si", 0.3858, 0.6231, 0.3825], ["Si", 0.6284, 0.3817, 0.3807], ["Si", 0.8816, 0.1228, 0.3881], ["Si", 0.622, 0.8842, 0.39], ["Si", 0.8749, 0.6234, 0.3847], ["Si", 0.0029, 0.2514, 0.3445], ["Si", 0.2569, 0.0063, 0.346], ["Si", 0.0045, 0.7531, 0.3447], ["Si", 0.2489, 0.4985, 0.3446], ["Si", 0.4957, 0.248, 0.3454], ["Si", 0.7514, 0.0014, 0.3451], ["Si", 0.5057, 0.757, 0.3426], ["Si", 0.754, 0.5037, 0.3399], ["Si", 0.125, 0.125, 0.3], ["Si", 0.375, 0.375, 0.3], ["Si", 0.125, 0.625, 0.3], ["Si", 0.375, 0.875, 0.3], ["Si", 0.625, 0.125, 0.3], ["Si", 0.875, 0.375, 0.3], ["Si", 0.625, 0.625, 0.3], ["Si", 0.875, 0.875, 0.3], ["Si", 0.0, 0.0, 0.2571], ["Si", 0.25, 0.25, 0.2571], ["Si", 0.0, 0.5, 0.2571], ["Si", 0.25, 0.75, 0.2571], ["Si", 0.5, 0.0, 0.2571], ["Si", 0.75, 0.25, 0.2571], ["Si", 0.5, 0.5, 0.2571], ["Si", 0.75, 0.75, 0.2571], ["Si", 0.125, 0.375, 0.2143], ["Si", 0.375, 0.125, 0.2143], ["Si", 0.125, 0.875, 0.2143], ["Si", 0.375, 0.625, 0.2143], ["Si", 0.625, 0.375, 0.2143], ["Si", 0.875, 0.125, 0.2143], ["Si", 0.625, 0.875, 0.2143], ["Si", 0.875, 0.625, 0.2143], ["Si", 0.0, 0.25, 0.1714], ["Si", 0.25, 0.0, 0.1714], ["Si", 0.0, 0.75, 0.1714], ["Si", 0.25, 0.5, 0.1714], ["Si", 0.5, 0.25, 0.1714], ["Si", 0.75, 0.0, 0.1714], ["Si", 0.5, 0.75, 0.1714], ["Si", 0.75, 0.5, 0.1714], ["Si", 0.125, 0.125, 0.1286], ["Si", 0.375, 0.375, 0.1286], ["Si", 0.125, 0.625, 0.1286], ["Si", 0.375, 0.875, 0.1286], ["Si", 0.625, 0.125, 0.1286], ["Si", 0.875, 0.375, 0.1286], ["Si", 0.625, 0.625, 0.1286], ["Si", 0.875, 0.875, 0.1286], ["Si", 0.0013, 0.9965, 0.0858], ["Si", 0.2526, 0.2484, 0.0853], ["Si", 0.9966, 0.5027, 0.0852], ["Si", 0.2536, 0.7435, 0.0868], ["Si", 0.5028, 0.9982, 0.0859], ["Si", 0.7537, 0.2479, 0.087], ["Si", 0.5037, 0.4963, 0.0845], ["Si", 0.7534, 0.7467, 0.083], ["Si", 0.1218, 0.3728, 0.0449], ["Si", 0.3818, 0.1251, 0.0426], ["Si", 0.1294, 0.8692, 0.045], ["Si", 0.3716, 0.6151, 0.0423], ["Si", 0.638, 0.3745, 0.0429], ["Si", 0.8731, 0.1187, 0.0442], ["Si", 0.6279, 0.8751, 0.0416], ["Si", 0.8746, 0.6201, 0.0368], ["Si", 0.9785, 0.2638, 0.0043], ["Si", 0.2682, 0.9802, 0.0035], ["Si", 0.0353, 0.7231, 0.0007], ["Si", 0.2319, 0.4984, 0.9988], ["Si", 0.5387, 0.2256, 0.0032], ["Si", 0.739, 0.0147, 0.9974], ["Si", 0.4705, 0.7727, 0.0053], ["Si", 0.772, 0.4693, 0.9918], ["Si", 0.7501, 0.8978, 0.5658], ["Si", 0.7936, 0.1311, 0.7412], ["Hf", 0.3677, 0.8205, 0.7147], ["O", 0.0341, 0.3373, 0.8406], ["Si", 0.8605, 0.8939, 0.4884], ["O", 0.3747, 0.5852, 0.6383], ["O", 0.5836, 0.2523, 0.5453], ["O", 0.7072, 0.5943, 0.7308], ["O", 0.625, 0.8522, 0.5421], ["O", 0.2016, 0.0273, 0.9602], ["O", 0.58, 0.1528, 0.8473], ["O", 0.724, 0.1718, 0.6998], ["O", 0.3287, 0.2862, 0.7246], ["Hf", 0.461, 0.0131, 0.8697], ["Hf", 0.2211, 0.5774, 0.6724], ["Hf", 0.1003, 0.0638, 0.7403], ["Si", 0.0247, 0.4714, 0.8624], ["O", 0.4862, 0.8339, 0.607], ["O", 0.7152, 0.4668, 0.5078], ["O", 0.8748, 0.4907, 0.8557], ["Si", 0.295, 0.9009, 0.7961], ["O", 0.5389, 0.6229, 0.8879], ["Si", 0.6597, 0.6863, 0.695], ["O", 0.0455, 0.4961, 0.9123], ["Si", 0.4459, 0.7056, 0.9159], ["O", 0.1941, 0.1904, 0.7882], ["O", 0.6425, 0.6089, 0.6504], ["O", 0.4953, 0.0182, 0.4882], ["Hf", 0.7497, 0.1471, 0.6391], ["O", 0.3917, 0.9535, 0.6715], ["O", 0.0302, 0.0355, 0.8983], ["O", 0.1068, 0.5734, 0.6251], ["O", 0.0183, 0.7784, 0.9523], ["O", 0.8708, 0.2521, 0.5245], ["Hf", 0.7243, 0.5775, 0.885], ["Si", 0.8427, 0.8552, 0.6514], ["Si", 0.5324, 0.2965, 0.8368], ["O", 0.6225, 0.3024, 0.6301], ["O", 0.7638, 0.8212, 0.6093], ["O", 0.6922, 0.6587, 0.8282], ["O", 0.4362, 0.2788, 0.7974], ["O", 0.9925, 0.9355, 0.4702], ["Hf", 0.1257, 0.6587, 0.9113], ["O", 0.7668, 0.9951, 0.7628], ["O", 0.6573, 0.3812, 0.8371], ["O", 0.137, 0.6148, 0.9832], ["O", 0.7267, 0.503, 0.9453], ["O", 0.871, 0.8629, 0.5383], ["Si", 0.0705, 0.7866, 0.6909], ["O", 0.1252, 0.1279, 0.4492], ["O", 0.7333, 0.2107, 0.7811], ["O", 0.3719, 0.3486, 0.5576], ["O", 0.8649, 0.2881, 0.6275], ["Hf", 0.3582, 0.2869, 0.9224], ["Si", 0.2349, 0.3844, 0.5377], ["O", 0.8673, 0.3701, 0.442], ["O", 0.7749, 0.7816, 0.6895], ["O", 0.3686, 0.8756, 0.99], ["O", 0.3012, 0.642, 0.7321], ["O", 0.3194, 0.7902, 0.5372], ["O", 0.193, 0.7917, 0.8051], ["O", 0.0376, 0.7816, 0.8738], ["O", 0.4136, 0.111, 0.9172], ["O", 0.9989, 0.5181, 0.4792], ["Si", 0.4615, 0.9693, 0.6283], ["O", 0.6742, 0.2298, 0.461], ["O", 0.8802, 0.4821, 0.581], ["O", 0.1235, 0.5732, 0.8449], ["O", 0.9408, 0.1506, 0.7405], ["O", 0.3045, 0.6642, 0.9179], ["Si", 0.301, 0.2938, 0.7749], ["Si", 0.2521, 0.263, 0.6813], ["O", 0.2308, 0.5345, 0.5329], ["O", 0.4434, 0.3485, 0.8739], ["O", 0.6088, 0.5013, 0.5831], ["Hf", 0.8972, 0.8724, 0.9087], ["O", 0.2691, 0.4182, 0.9581], ["O", 0.9825, 0.8062, 0.6506], ["O", 0.6041, 0.9221, 0.8382], ["O", 0.448, 0.8314, 0.8875], ["O", 0.2756, 0.6691, 0.4701], ["O", 0.8455, 0.0007, 0.6561], ["Hf", 0.7375, 0.0428, 0.8214], ["O", 0.4061, 0.0391, 0.5833], ["O", 0.1183, 0.3552, 0.5688], ["O", 0.2403, 0.4246, 0.7845], ["O", 0.0586, 0.0042, 0.8038], ["O", 0.1862, 0.2011, 0.8979], ["O", 0.4883, 0.3044, 0.9645], ["O", 0.8068, 0.9634, 0.9554], ["Hf", 0.9992, 0.8246, 0.8122], ["O", 0.7422, 0.0479, 0.5732], ["O", 0.2146, 0.7805, 0.6753], ["Hf", 0.4756, 0.2293, 0.6002], ["O", 0.3792, 0.8681, 0.4448], ["O", 0.5331, 0.7564, 0.7037], ["Hf", 0.2541, 0.6008, 0.7929], ["O", 0.6235, 0.6288, 0.4409], ["Hf", 0.0712, 0.151, 0.8426], ["O", 0.4231, 0.8299, 0.7827], ["Hf", 0.5071, 0.6441, 0.6045], ["O", 0.4731, 0.4538, 0.4679], ["Hf", 0.4541, 0.9115, 0.5381], ["Hf", 0.8321, 0.3377, 0.815], ["O", 0.9344, 0.6928, 0.7788], ["Hf", 0.5378, 0.7373, 0.8307], ["O", 0.3121, 0.9971, 0.8344], ["Hf", 0.8835, 0.4304, 0.5193], ["O", 0.7676, 0.0065, 0.4829], ["O", 0.0564, 0.6436, 0.7079], ["O", 0.8569, 0.9148, 0.8467], ["O", 0.8792, 0.3641, 0.9877], ["O", 0.2273, 0.3129, 0.491], ["Si", 0.1131, 0.1119, 0.9317], ["O", 0.5677, 0.0742, 0.6329], ["O", 0.0347, 0.1976, 0.9627], ["O", 0.8082, 0.7716, 0.4659], ["O", 0.3469, 0.2472, 0.6427], ["O", 0.5153, 0.7151, 0.9606], ["O", 0.2694, 0.9598, 0.7498], ["Si", 0.3161, 0.6494, 0.5189], ["Hf", 0.724, 0.1558, 0.5158], ["Hf", 0.5462, 0.4335, 0.5254], ["O", 0.7953, 0.7263, 0.9076], ["O", 0.4071, 0.6122, 0.8198], ["O", 0.8825, 0.1662, 0.8409], ["Hf", 0.0244, 0.4173, 0.6206], ["O", 0.0443, 0.8899, 0.7264], ["O", 0.8963, 0.4221, 0.766], ["O", 0.1636, 0.1475, 0.6895], ["O", 0.1673, 0.3876, 0.6708], ["O", 0.4523, 0.6063, 0.5387], ["Hf", 0.8883, 0.5692, 0.7319], ["O", 0.879, 0.4955, 0.6688], ["O", 0.6349, 0.1192, 0.9862], ["Hf", 0.7459, 0.447, 0.6265]]}, "structure_after_r2scan": {"lattice_angstrom": [[10.88, 0.0, 0.0], [0.0, 10.88, 0.0], [0.0, 0.0, 31.731]], "sites_fractional": [["Si", 0.0314, 0.0193, 0.429], ["Si", 0.2109, 0.2477, 0.4412], ["Si", 0.964, 0.479, 0.4295], ["Si", 0.2884, 0.7616, 0.4279], ["Si", 0.4743, 0.9867, 0.4366], ["Si", 0.7577, 0.2714, 0.42], ["Si", 0.5232, 0.5214, 0.4237], ["Si", 0.7253, 0.7264, 0.4236], ["Si", 0.1199, 0.3795, 0.3903], ["Si", 0.369, 0.1386, 0.3962], ["Si", 0.1366, 0.8741, 0.3883], ["Si", 0.3823, 0.6269, 0.3818], ["Si", 0.6257, 0.3834, 0.3795], ["Si", 0.8795, 0.1218, 0.3872], ["Si", 0.6199, 0.8855, 0.3895], ["Si", 0.872, 0.6239, 0.3839], ["Si", 0.0018, 0.2508, 0.3439], ["Si", 0.2565, 0.0062, 0.3456], ["Si", 0.0042, 0.7527, 0.3444], ["Si", 0.2477, 0.4989, 0.3441], ["Si", 0.4947, 0.2477, 0.3447], ["Si", 0.7505, 0.0006, 0.3442], ["Si", 0.5054, 0.7572, 0.342], ["Si", 0.7534, 0.5036, 0.3391], ["Si", 0.125, 0.125, 0.3], ["Si", 0.375, 0.375, 0.3], ["Si", 0.125, 0.625, 0.3], ["Si", 0.375, 0.875, 0.3], ["Si", 0.625, 0.125, 0.3], ["Si", 0.875, 0.375, 0.3], ["Si", 0.625, 0.625, 0.3], ["Si", 0.875, 0.875, 0.3], ["Si", 0.0, 0.0, 0.2571], ["Si", 0.25, 0.25, 0.2571], ["Si", 0.0, 0.5, 0.2571], ["Si", 0.25, 0.75, 0.2571], ["Si", 0.5, 0.0, 0.2571], ["Si", 0.75, 0.25, 0.2571], ["Si", 0.5, 0.5, 0.2571], ["Si", 0.75, 0.75, 0.2571], ["Si", 0.125, 0.375, 0.2143], ["Si", 0.375, 0.125, 0.2143], ["Si", 0.125, 0.875, 0.2143], ["Si", 0.375, 0.625, 0.2143], ["Si", 0.625, 0.375, 0.2143], ["Si", 0.875, 0.125, 0.2143], ["Si", 0.625, 0.875, 0.2143], ["Si", 0.875, 0.625, 0.2143], ["Si", 0.0, 0.25, 0.1714], ["Si", 0.25, 0.0, 0.1714], ["Si", 0.0, 0.75, 0.1714], ["Si", 0.25, 0.5, 0.1714], ["Si", 0.5, 0.25, 0.1714], ["Si", 0.75, 0.0, 0.1714], ["Si", 0.5, 0.75, 0.1714], ["Si", 0.75, 0.5, 0.1714], ["Si", 0.125, 0.125, 0.1286], ["Si", 0.375, 0.375, 0.1286], ["Si", 0.125, 0.625, 0.1286], ["Si", 0.375, 0.875, 0.1286], ["Si", 0.625, 0.125, 0.1286], ["Si", 0.875, 0.375, 0.1286], ["Si", 0.625, 0.625, 0.1286], ["Si", 0.875, 0.875, 0.1286], ["Si", 0.9994, 0.998, 0.0855], ["Si", 0.2507, 0.2496, 0.085], ["Si", 0.9957, 0.5026, 0.0849], ["Si", 0.2515, 0.7449, 0.0862], ["Si", 0.5005, 0.9992, 0.0854], ["Si", 0.7513, 0.2499, 0.0864], ["Si", 0.5016, 0.4981, 0.0841], ["Si", 0.7509, 0.748, 0.0829], ["Si", 0.1183, 0.3718, 0.0438], ["Si", 0.377, 0.1257, 0.0416], ["Si", 0.1256, 0.8704, 0.044], ["Si", 0.3685, 0.6161, 0.041], ["Si", 0.6326, 0.3751, 0.0418], ["Si", 0.8703, 0.1194, 0.0435], ["Si", 0.6237, 0.8746, 0.0406], ["Si", 0.8704, 0.6194, 0.0366], ["Si", 0.9732, 0.2648, 0.003], ["Si", 0.2631, 0.9811, 0.0021], ["Si", 0.0299, 0.7231, 0.0007], ["Si", 0.227, 0.499, 0.998], ["Si", 0.5337, 0.2254, 0.0021], ["Si", 0.7334, 0.0165, 0.9975], ["Si", 0.4649, 0.7746, 0.0036], ["Si", 0.7679, 0.4695, 0.9915], ["Si", 0.7317, 0.8925, 0.5615], ["Si", 0.7812, 0.1298, 0.7385], ["Hf", 0.3505, 0.8197, 0.7103], ["O", 0.0236, 0.3374, 0.8383], ["Si", 0.8547, 0.8937, 0.4863], ["O", 0.36, 0.5879, 0.6349], ["O", 0.5647, 0.2535, 0.5411], ["O", 0.6923, 0.601, 0.7292], ["O", 0.6102, 0.8424, 0.5364], ["O", 0.1947, 0.0284, 0.9586], ["O", 0.5679, 0.1517, 0.8439], ["O", 0.7106, 0.164, 0.6964], ["O", 0.3169, 0.2849, 0.7218], ["Hf", 0.4498, 0.0112, 0.8668], ["Hf", 0.2058, 0.575, 0.6686], ["Hf", 0.0856, 0.0625, 0.737], ["Si", 0.0131, 0.4716, 0.8602], ["O", 0.474, 0.836, 0.6019], ["O", 0.7027, 0.4677, 0.5051], ["O", 0.8627, 0.4895, 0.8543], ["Si", 0.2839, 0.899, 0.7927], ["O", 0.528, 0.6215, 0.8859], ["Si", 0.645, 0.688, 0.6919], ["O", 0.0363, 0.4948, 0.91], ["Si", 0.4364, 0.7061, 0.914], ["O", 0.1817, 0.1904, 0.7854], ["O", 0.6275, 0.6064, 0.6483], ["O", 0.4998, 0.0256, 0.4869], ["Hf", 0.7339, 0.1447, 0.6356], ["O", 0.3713, 0.9514, 0.6662], ["O", 0.0209, 0.0362, 0.8967], ["O", 0.0902, 0.5684, 0.6221], ["O", 0.0077, 0.7772, 0.952], ["O", 0.8451, 0.2465, 0.5223], ["Hf", 0.7141, 0.5781, 0.8847], ["Si", 0.8275, 0.8516, 0.6459], ["Si", 0.5197, 0.2955, 0.8343], ["O", 0.6095, 0.2999, 0.6256], ["O", 0.7436, 0.8151, 0.6051], ["O", 0.6817, 0.6577, 0.8269], ["O", 0.423, 0.28, 0.7949], ["O", 0.9879, 0.9364, 0.4693], ["Hf", 0.1151, 0.6576, 0.9115], ["O", 0.7577, 0.9939, 0.7606], ["O", 0.6449, 0.3791, 0.8337], ["O", 0.1307, 0.615, 0.9816], ["O", 0.7207, 0.5045, 0.9447], ["O", 0.8583, 0.8639, 0.5363], ["Si", 0.0551, 0.7868, 0.6843], ["O", 0.1198, 0.1284, 0.4482], ["O", 0.7221, 0.2107, 0.7778], ["O", 0.3562, 0.3505, 0.5562], ["O", 0.8519, 0.285, 0.6261], ["Hf", 0.3502, 0.2863, 0.9212], ["Si", 0.2212, 0.3848, 0.5352], ["O", 0.8609, 0.3676, 0.4412], ["O", 0.7614, 0.7818, 0.6853], ["O", 0.3641, 0.878, 0.9874], ["O", 0.2834, 0.6433, 0.7286], ["O", 0.3026, 0.7909, 0.5352], ["O", 0.1808, 0.7917, 0.8027], ["O", 0.0279, 0.7803, 0.8735], ["O", 0.4029, 0.1098, 0.9136], ["O", 0.9888, 0.5154, 0.4785], ["Si", 0.4451, 0.9696, 0.6238], ["O", 0.6635, 0.2255, 0.456], ["O", 0.8654, 0.4755, 0.5784], ["O", 0.1102, 0.573, 0.8416], ["O", 0.9279, 0.1521, 0.7369], ["O", 0.2944, 0.6662, 0.915], ["Si", 0.2881, 0.2938, 0.772], ["Si", 0.2401, 0.2611, 0.6787], ["O", 0.2164, 0.5348, 0.5308], ["O", 0.4324, 0.3469, 0.8719], ["O", 0.5967, 0.5034, 0.5805], ["Hf", 0.888, 0.873, 0.9089], ["O", 0.2637, 0.4219, 0.9562], ["O", 0.9666, 0.8007, 0.6437], ["O", 0.5915, 0.9208, 0.8336], ["O", 0.4396, 0.8302, 0.8845], ["O", 0.2661, 0.6687, 0.4678], ["O", 0.8317, 0.9972, 0.6491], ["Hf", 0.7263, 0.0412, 0.8189], ["O", 0.3926, 0.0392, 0.5786], ["O", 0.1023, 0.3533, 0.5651], ["O", 0.2276, 0.4257, 0.7804], ["O", 0.0449, 0.0026, 0.801], ["O", 0.1771, 0.201, 0.8955], ["O", 0.4821, 0.3001, 0.9622], ["O", 0.7985, 0.9644, 0.9546], ["Hf", 0.9871, 0.8245, 0.8128], ["O", 0.7166, 0.0416, 0.5689], ["O", 0.1996, 0.7771, 0.6698], ["Hf", 0.4599, 0.2277, 0.5963], ["O", 0.3802, 0.8688, 0.4487], ["O", 0.5174, 0.7589, 0.6983], ["Hf", 0.2411, 0.6014, 0.7902], ["O", 0.6189, 0.6303, 0.4395], ["Hf", 0.06, 0.1507, 0.8406], ["O", 0.4107, 0.8277, 0.7788], ["Hf", 0.495, 0.645, 0.6019], ["O", 0.4648, 0.4554, 0.4651], ["Hf", 0.4413, 0.9085, 0.5337], ["Hf", 0.8198, 0.3382, 0.8123], ["O", 0.925, 0.6984, 0.7762], ["Hf", 0.5268, 0.7347, 0.8281], ["O", 0.3027, 0.9963, 0.8306], ["Hf", 0.8692, 0.4234, 0.5163], ["O", 0.7596, 0.0036, 0.4791], ["O", 0.039, 0.6464, 0.7034], ["O", 0.8452, 0.916, 0.8464], ["O", 0.8745, 0.3643, 0.9853], ["O", 0.2194, 0.3129, 0.4887], ["Si", 0.1055, 0.1127, 0.93], ["O", 0.551, 0.0733, 0.6302], ["O", 0.0285, 0.1996, 0.9608], ["O", 0.8077, 0.7694, 0.4637], ["O", 0.3336, 0.2451, 0.6398], ["O", 0.5074, 0.718, 0.9582], ["O", 0.2538, 0.9563, 0.7464], ["Si", 0.3013, 0.6501, 0.5172], ["Hf", 0.6994, 0.1491, 0.5112], ["Hf", 0.5343, 0.4352, 0.5227], ["O", 0.7847, 0.7281, 0.9056], ["O", 0.3958, 0.61, 0.8158], ["O", 0.8722, 0.166, 0.8373], ["Hf", 0.0091, 0.4117, 0.6176], ["O", 0.0297, 0.8966, 0.7172], ["O", 0.882, 0.4271, 0.7639], ["O", 0.1509, 0.1464, 0.6867], ["O", 0.1547, 0.3849, 0.668], ["O", 0.4381, 0.6076, 0.5366], ["Hf", 0.8736, 0.5743, 0.7296], ["O", 0.8615, 0.4951, 0.667], ["O", 0.6307, 0.1207, 0.9846], ["Hf", 0.7318, 0.4457, 0.6239]]}, "definitions": "The barrier for holes is the channel's valence edge less the insulator's, and that for electrons is the insulator's conduction edge less the channel's. By our own rule, the glass's valence edge passes over one filled level for every 20 anions, which in oxides usually puts it 0.2 to 0.7 eV under the highest, and with nitrogen can put it further. Its conduction edge passes over up to as many empty levels that are spread over fewer than ten atoms.", "run_times": ["r²SCAN and HSE06 on the channel's crystal in our DFT code (8 atoms): 26 s on 16 vCPUs (Intel Xeon).", "melt, quench and vibrations of the glass with PET-MAD, 6 runs (105 atoms): 1,187 to 1,259 s each on 4 vCPUs (Intel Xeon).", "r²SCAN relaxation of the glass in our DFT code, 6 runs (105 atoms): 178 to 429 s each on 16 vCPUs (AMD EPYC, Intel Xeon).", "levels of the glass in our DFT code, once with HSE06 and twice with dielectric-dependent PBE0, 6 runs (105 atoms): 356 to 573 s each on 16 vCPUs (AMD EPYC, Intel Xeon).", "melt and quench of the insulator on the channel with PET-MAD, 10 runs (224 atoms): 800 to 2,045 s each on 16 vCPUs (AMD EPYC, Intel Xeon).", "r²SCAN relaxation of the stack in our DFT code, 10 runs (224 atoms): 134 to 281 s each on 16 vCPUs (AMD EPYC, Intel Xeon)."]}